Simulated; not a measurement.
{"formula": "MgFeTeO6", "space_group": "P312", "property": "Bader charges", "method": {"name": "r²SCAN+U (U = 2.5 eV on Fe), with Bader's analysis of the density", "program": "our DFT code", "known_error": "In our tests on over 100 crystals, our DFT code's and VASP's mean charges of an element differed by 0.01 e in the median, and by about 0.3 e at most, in perchlorates, where our DFT code's match a calculation with all the electrons."}, "notes": ["Sites are numbered by element in the order of the structure's list, and are given only where an element's atoms differ by 0.05 e or more.", "A range is over the atoms of one site, which the magnetic order or its distortion makes unlike.", "A Bader charge is not an oxidation state: in a salt it's usually smaller, and in an alloy it also counts how the atoms share the space.", "Our own script averages the atoms' charges, and gives any maximum of the density on a bond between two like atoms of a non-metal or metalloid to those atoms.", "The values leave out spin–orbit coupling.", "The remaining notes are on the crystal's structure and ground state.", "In our tests on oxides, the gap in r²SCAN with a U missed measured ones by 0.5 eV on average, and was about as often too wide as too narrow.", "r²SCAN+U can choose the wrong magnetic order, or give one to a crystal that really has none."], "caution": "The crystal's structure or ground state is in some doubt; see the notes after the results.", "values": {"mean_charges_e": {"Mg": 1.79, "Fe": 1.98, "Te": 3.44, "O": -1.2}, "charges_of_unlike_sites_e": {"O": {"from": -1.26, "to": -1.16}}, "mean_basin_volumes_Å3": {"Mg": 5.1, "Fe": 6.8, "Te": 8.4, "O": 13.1}}, "structure": {"cell": {"a": 5.022, "c": 4.543}, "sites": [["Mg", "1a", 0, 0, 0], ["Fe", "1d", "1/3", "2/3", 0.5], ["Te", "1f", "2/3", "1/3", 0.5], ["O", "6l", -0.0023, 0.3539, 0.7313]], "relaxed_in": "r²SCAN+U (U = 2.5 eV on Fe)", "starting_structure": "a guess, made by putting other elements into a structure that a learned potential had relaxed, and scaling its cell"}, "ground_state": {"method": "r²SCAN+U", "program": "our DFT code", "energy_above_hull_meV_per_atom": 101, "magnetic_order": "antiferromagnetic"}, "notes_on_the_results": {"notes": ["The remaining notes are on the crystal's structure and ground state.", "In its magnetic order, a distortion strains the crystal by up to 2.6% and shifts atoms by up to 0.07 Å, which is averaged out in the structure that is given."]}, "run_times": {"this_property": ["Our DFT code, r²SCAN+U single point with Bader charges (18 atoms, 180 k-points, spin-polarised): 40 s on 16 vCPUs (AMD EPYC)."]}}